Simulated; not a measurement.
{"formula": "La2Pd3AuGe4", "space_group": "P-4m2", "property": "relaxed structure and formation energy", "method": {"name": "r²SCAN", "program": "dft", "known_error": "On alloys and other crystals with few anions or none in our tests, it missed measured formation enthalpies by 0.05 eV per atom and volumes by 1.5% on average. Its competing phases and elements may have used any of our builds. Put on one zero, their energies agreed within 0.13 meV per atom in nine of ten, but about one magnetic run in fifty ended in another state."}, "notes": ["A learned potential took the relaxation's first steps, and DFT finished it. No distortion of lower symmetry was looked for, except any that an order of spins or orbitals brings, so the crystal may be unstable against one.", "The values with spin–orbit coupling rest on a further run, with no atom moved. All the others leave it out.", "The hull is built from a list of measured and predicted phases of these elements, in the same method. Most of those were relaxed by a learned potential and then loosely by DFT, which in a few left the potential's cell as it was.", "In our tests the cohesive energies of 22 transition metals missed by 0.4 eV per atom on average, and a compound carries its elements' errors in proportion.", "The states at the Fermi level are averaged over about 0.1 eV.", "A label such as Pd1 counts that element's sites, in the structure's order.", "The formation energy is relative to double hcp La, fcc Pd (ferromagnetic in r²SCAN, unlike the real metal; the moments lower that metal by about 10 meV per Pd atom), fcc Au and diamond Ge.", "Our list of phases has no other structure of this formula, so none was compared."], "values": {"formation_energy_eV_per_atom": -0.834, "energy_above_hull_meV_per_atom": 3, "cohesive_energy_eV_per_atom": 4.74, "band_gap_eV": 0.0, "states_at_fermi_level_per_eV_per_atom": 0.42, "unenhanced_sommerfeld_coefficient_mJ_per_K2_per_mol_of_atoms": 1.0, "density_g_per_cm3": 9.1, "volume_Å3_per_atom": 19.8, "magnetic_order": "none", "formation_energy_with_spin_orbit_eV_per_atom": -0.839, "band_gap_with_spin_orbit_eV": 0.0, "states_at_fermi_level_with_spin_orbit_per_eV_per_atom": 0.42, "dimensions_of_bonding": 3, "is_polar": false, "nearest_neighbours_Å": {"Pd–Ge": 2.48, "Au–Ge": 2.6, "La–Ge": 3.34}, "neighbours": {"La": "8 Ge at 3.34 Å, 6 Pd (4 at 3.37 and 2 at 3.40 Å) and 2 Au at 3.40 Å [1 more Ge at 3.97 Å]", "Pd1": "4 Ge at 2.60 Å, 4 Au at 3.12 Å and 4 La at 3.40 Å", "Pd2": "5 Ge (1 at 2.48 and 4 at 2.52 Å) and 4 La at 3.37 Å", "Au": "4 Ge at 2.60 Å, 4 Pd at 3.12 Å and 4 La at 3.40 Å", "Ge1 and Ge2": "4 Pd at 2.52 Å, 4 Ge at 3.12 Å and 4 La at 3.34 Å", "Ge3": "3 Pd (1 at 2.48 and 2 at 2.60 Å), 2 Au at 2.60 Å and 4 La at 3.34 Å [1 more La at 3.97 Å]"}, "shortest_distances_of_other_pairs_Å": {"Pd–Pd": 3.97}, "lowest_mixture_of_other_formulas": [{"formula": "LaPd2Ge2", "space_group": "I4/mmm", "share_of_atoms": 0.5, "formation_energy_eV_per_atom": -0.886, "structure_is_from": "the Materials Project"}, {"formula": "LaPdAuGe2", "space_group": "P4/nmm", "share_of_atoms": 0.5, "formation_energy_eV_per_atom": -0.79, "structure_is_by_analogy": true}], "energy_above_that_mixture_meV_per_atom": 3}, "structure": {"cell": {"a": 4.408, "c": 10.187}, "sites": [["La", "2g", 0, 0.5, 0.2537], ["Pd", "1a", 0, 0, 0], ["Pd", "2g", 0, 0.5, 0.6207], ["Au", "1b", 0.5, 0.5, 0], ["Ge", "1c", 0.5, 0.5, 0.5], ["Ge", "1d", 0, 0, 0.5], ["Ge", "2g", 0, 0.5, 0.8642]], "relaxed_in": "r²SCAN", "before_relaxation": {"source": "a calculated one from the Alexandria database", "space_group": "P-4m2", "cell": {"a": 4.43, "c": 10.267}, "sites": [["La", "2g", 0, 0.5, 0.2526], ["Pd", "1a", 0, 0, 0], ["Pd", "2g", 0, 0.5, 0.6219], ["Au", "1b", 0.5, 0.5, 0], ["Ge", "1c", 0.5, 0.5, 0.5], ["Ge", "1d", 0, 0, 0.5], ["Ge", "2g", 0, 0.5, 0.8632]]}}, "notes_on_the_results": {"notes": ["The relaxed crystal is itself among the listed phases, one from Alexandria.", "No lower state came from starting with parallel or opposed spins."]}, "run_times": {"relaxation_and_ground_state": ["The learned potential PET-MAD, first guess at the structure, which DFT may not use (10 atoms): 11 s on 4 vCPUs (Intel Xeon).", "r²SCAN single point, 9 runs (10 atoms): from 13 s (196 k-points, light settings) to 38 s (192 k-points, spin-polarised, light settings) on 4 vCPUs (AMD EPYC), summing to 3.4 min.", "r²SCAN single point, 3 runs (20 atoms, spin-polarised, light settings): from 17 s (98 k-points) to 35 s (96 k-points) on 16 vCPUs (AMD EPYC), summing to 70 s.", "r²SCAN relaxation (10 atoms, 196 k-points, 4 steps): 28 s on 4 vCPUs (AMD EPYC).", "r²SCAN relaxation (10 atoms, 432 k-points, 4 steps): 20 s on 16 vCPUs (AMD EPYC).", "r²SCAN single point with band energies (10 atoms, 256 k-points, bands at 115 k-points): 15 s on 16 vCPUs (AMD EPYC).", "r²SCAN single point with density of states (10 atoms, 147 k-points, 1,176-point k-mesh for the density of states): 13 s on 16 vCPUs (AMD EPYC).", "r²SCAN+SOC single point with density of states (10 atoms, 147 k-points, 1,176-point k-mesh for the density of states): 46 s on 16 vCPUs (AMD EPYC).", "Together these used 60 vCPU-minutes."]}}